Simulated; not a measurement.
{"formula": "Ni2AuIn", "space_group": "I-4m2", "property": "optical response and colour of a metal", "method": {"name": "r²SCAN", "program": "dft", "known_error": "In our tests on 21 metals, its reflectance near 633 nm missed the measured one by 4 percentage points in the median, but by 19 to 28 in copper, TiN and AuAl₂, and in an earlier test by 38 in VN."}, "notes": ["The spectrum is that of independent particles, without local fields or spin–orbit coupling. The free electrons' damping isn't calculated, but taken as 0.1 eV. The transitions between bands are smeared by 0.1 eV, and their lifetimes, which would smooth peaks and dips, are left out.", "A reflectance is a flat surface's at normal incidence, and the colour is that of its mirror reflection in daylight. They and ε are means over polarisations. The film is free-standing and has that mean ε, and the sunlight is AM1.5G. The sphere is far smaller than the wavelength, and a value for a range is a mean over photon energy. The dip is the lowest clear local minimum from 390 to 750 nm, and its place is only rough.", "r²SCAN puts the filled d bands of Au too high, so any transitions from them begin too low, in a true metal by some tenths of an eV.", "The lowest plasmon is taken as the first energy at which ε₁ rises through zero with an ε₂ under 2, or under 5 if that zero is sharp."], "caution": "The crystal's structure or ground state is in some doubt; see the notes after the results.", "structure": {"cell": {"a": 3.839, "c": 7.847}, "sites": [["Ni", "2a", 0, 0, 0], ["Ni", "2c", 0, 0.5, 0.25], ["Au", "2b", 0, 0, 0.5], ["In", "2d", 0, 0.5, 0.75]], "relaxed_in": "r²SCAN", "starting_structure": "a calculated one from the Alexandria database"}, "values": {"unscreened_plasma_energy_of_free_electrons_eV": 5.31, "least_unscreened_plasma_energy_over_polarisations_eV": 4.74, "polarisation_of_plasmon_and_onset": "along c", "lowest_plasmon_eV": null, "interband_onset_eV": null, "reflectance_percent": {"450 nm": 46, "550 nm": 50, "633 nm": 57, "650 nm": 58}, "permittivity_at_633_nm": {"ε1": -5.1, "ε2": 14}, "dip_in_reflectance": {"wavelength_nm": 390, "reflectance_percent": 40}, "interband_ε2": {"0.5 eV": 47, "0.75 eV": 58, "1 eV": 38, "1.25 eV": 24, "1.5 eV": 19, "2 eV": 14, "3 eV": 10, "5 eV": 6.6}, "plasmonic_quality_−ε1/ε2_at_633_nm": 0.36, "colour_CIELAB": {"L*": 77, "a*": 3, "b*": 6, "C*": 7}, "sunlight_absorbed_by_an_opaque_piece_percent": 38, "daylight_through_a_10_nm_film_percent": 33, "width_of_hyperbolic_range_eV": 0.0, "absorption_of_a_small_sphere_in_water_um2_per_um3": {"400 to 700 nm": 20, "700 to 1350 nm": 5.6}, "mean_interband_ε2_from_800_to_2500_nm": 37}, "ground_state": {"method": "r²SCAN", "program": "dft", "energy_above_hull_meV_per_atom": 108, "magnetic_order": "none"}, "notes_on_the_results": {"notes": ["The free electrons' plasma energy is 5.31 eV (4.7 across c and 6.3 along c). The plasmon is given for light polarised along c, where the crystal conducts best. That polarisation's ε₁ first rises through zero at 2.63 eV, but with an ε₂ of 12 that is too damped to count as a plasmon. That polarisation has no plasmon up to 24 eV.", "Up to 8 eV, the mean ε₂ of the transitions between bands has local peaks of 58 at 0.7 eV, 16 at 3.6 eV and 9.2 at 5.3 eV. For light polarised along c, the ε₂ of the transitions between bands is already over 1 at 0.3 eV, the lowest energy that is looked at, so no onset is given.", "At 633 nm, depending on the polarisation, it reflects 60% across c and 51% along c, a contrast of 9 points.", "Between 0.5 and 5 eV, a small sphere of it in water absorbs with its most prominent peak at 4.24 eV, where its cross-section for each volume is 65 μm² per μm³ and ε is −3.6 + 6.3i for the polarisation that absorbs most. The sphere's plasmon needs ε₁ near −3.5 and a small ε₂.", "From 2.63 eV to 3.04 eV, ε₁ is negative for one polarisation and positive for another, and that is the widest of several such stretches. But to count as hyperbolic it has to be larger in size than ε₂ in both, and no such range is 0.05 eV wide. Within that stretch it comes nearest at 2.85 eV, where ε is −1.5 + 10i across c and 1.6 + 11i along c.", "The remaining notes are on the crystal's structure and ground state.", "Another structure of this formula, one from the Materials Project in space group Fm-3m, lies 44 meV per atom below the crystal."]}, "run_times": {"this_property": ["r²SCAN single point with independent-particle optics (4 atoms, 1,024 k-points, 64 bands, k·p interpolation between the k-points): 1.7 min on 4 vCPUs (Intel Xeon)."]}}